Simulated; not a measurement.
{"what": "the Mo 3d XPS line, atom by atom", "series": ["the Mo 3d line in this stack, by the atom's bonds and depth, with typical atoms of the commonest and the most unlike bondings", "the core lines of amorphous HfO₂ on monolayer MoS₂ and of stacks of the same bonding, by the sheet's metal"], "stack": "amorphous HfO₂ on monolayer MoS₂", "model": "The clean cell has 198 atoms and is 12.7 × 11.0 Å in the plane. It repeats 6 Å of monolayer MoS₂ and 13 Å of amorphous HfO₂, with no vacuum. The periodic stack alternates unstrained monolayer MoS₂ with amorphous HfO₂, whose outermost O atoms are 11 Å apart, across van der Waals gaps. One S atom has a weak bond of 2.9 Å to an exposed Hf. The oxide's faces have 2.9 hydroxyl groups per nm². The oxide was melted and quenched alone, between flat walls, on the learned potential NEP89, and then annealed on the learned potential PET-MAD, while a restraint kept the film from polarising along the normal. This one was chosen from 8 that r²SCAN+rVV10 relaxed, by their energies, gaps, built-in fields and odd coordinations. r²SCAN+rVV10 aged it by keeping whichever of 252 local disturbances lowered it without ordering the glass further, and relaxed its atoms and its period. It is one model of many possible local structures.", "method": "XPS binding energies by ΔSCF in VASP 6.6.1, with plane waves to 420 eV and PAW potentials, in the screened hybrid HSE06, the meta-GGA r²SCAN and the GGA PBEsol, each self-consistent. A binding energy is the total energy with one core electron taken from one atom, less the ground state's, with the atoms held. The valence electrons relax about the hole. The hole is spherical and has no spin, and the other core electrons are frozen, so there are no multiplets, spin–orbit splittings, satellites or widths. The structures were relaxed beforehand in our DFT code's HSE06 with D3(BJ). The runs have the one k-point (¼, ¼, ¼). The electron leaves the cell, and the hole's periodic images are removed by this study's own solution of Komsa and Pasquarello's model, with the layers' calculated optical permittivities. That leaves a lone hole at its nearest interface, with the thick layer on each side going on for ever, and with any layer of under 8.5 Å between them as it is. No layer has free carriers. That model has 0.9 Å of vacuum on each side of the monolayer, which best fitted the calculated potential about holes in such stacks. The PAW files are H, Hf_sv_GW, Mo_sv, O and S_GW. VASP's warning from BRMIX comes once, as a charged cell's run starts from neutral atoms' densities, and is harmless there. Where mixing didn't settle, a run went on by direct minimisation, and any error from FEXCP is that first try's.", "known_errors": "Against measurements, this study's HSE06 values (r²SCAN's at metals) were off on average by 0.32 eV (28.4%) in 55 shifts of atoms at interfaces or defects (with the right sign in 50 of the 51 of 0.3 eV or more), 0.33 eV (12.1%) in 16 shifts between layers (with the right sign in 16 of the 16 of 0.3 eV or more) and 0.42 eV (42% of a typical shift of 1 eV) in 38 lines counted from another element's or from a metal's Fermi level. Our marks are 25% with nine right signs in ten for each of the first two groups, and 0.5 eV for the third. By those, the first misses. Without GeO₂'s values, whose miss led us to change Ge's PAW file, the first group was 0.29 eV (26.6%) off, and the first misses. 49 more measured values have no calculated one. A measured peak's assignment to a bonding is itself often inferred, and some were measured on another shell, as Ga's and Ge's 3d. As a test of the frozen core, HSE06's shifts between gas molecules were set against all-electron ΔSCF in PySCF: Mo 3d was, in one shift, 0.33 eV (7%) too large. In r²SCAN, a cell of twice the area moved six shifts in three clean stacks by up to 0.04 eV (4% of a shift of 1 eV), and a 4 × 4 mesh of k-points by up to 0.01. A shift between two layers includes this model's interface dipole. Its error can only be judged from the band offsets, which have the functional's own error too.", "conventions": "A shift is positive where the binding energy is higher, and counts from a layer's mean line in the clean stack: Mo 3d from that of the monolayer MoS₂. A mean line is that of the layer's regular inner atoms, with their mean initial state and the mean screening of up to three of them. A shift's initial-state part is that of the core's Kohn–Sham level in the ground state, and its final-state part is the rest, which comes from how the hole is screened. Each binding energy is calculated as a difference from the same line in a gas, and put on an absolute scale by the measured Mo 3d₅/₂ at 233.9 eV in Mo(C₅H₅)₂H₂ (as given in Wiebelhaus, Inorg. Chem.). A shift uses no measured value. The valence edge of monolayer MoS₂ is the lone sheet's, at the layer's middle in the clean stack, in each functional's own bands, and a crystal's includes spin–orbit coupling. Its distance from this cell's last filled level is our DFT code's, with r²SCAN's for PBEsol. A measurement from the Fermi level is higher by that level's height over the edge. An IAO charge is an atom's charge in our DFT code's intrinsic atomic orbitals, in HSE06, without the hole. Atoms keep their numbers in the clean stack. A depth counts from the plane that divides two layers, which an interface's own atoms can lie on either side of. Interface 1 is monolayer MoS₂ under amorphous HfO₂. Interface 2 is monolayer MoS₂ over amorphous HfO₂.", "mean_lines": [{"line": "Mo 3d", "layer": "monolayer MoS₂", "inner_atoms": 16, "of_which_a_hole_counts_in_the_mean": 1, "shift_eV": "the zero", "Mo 3d₅/₂ binding energy from the valence edge of monolayer MoS₂, eV": {"HSE06": 228.28, "r²SCAN": 228.4, "PBEsol": 228.4}, "standard_deviation_of_their_initial_state_shifts_in_PBEsol_eV": 0.04, "slope_of_the_layer's_initial_state_shifts_along_z_in_PBEsol_eV_per_nm": -0.06, "part of the line that is screening by the other layers, in the continuum model, eV": 0.11}], "atoms_with_a_hole": [{"atom": "Mo12", "place": "3.1 Å into the monolayer MoS₂ from interface 2", "bonds_angstrom": {"S43": 2.387, "S4": 2.388, "S14": 2.388, "S5": 2.389, "S13": 2.395, "S44": 2.396}, "iao_charge": 0.41, "Mo 3d shift, eV": {"HSE06": 0.0, "r²SCAN": 0.0, "PBEsol": 0.0}, "parts_of_PBEsol's_shift_eV": {"initial_state": 0.0, "final_state": 0.0}}], "PBEsol's initial-state shifts of all the Mo atoms, with no hole": [{"layer": "monolayer MoS₂", "bonded_to": "six S", "atoms": 16, "mean_eV": 0.0, "range_eV": [-0.05, 0.07]}], "median minutes for one hole on 32 CPUs, with each functional starting from the last one's orbitals": {"PBEsol": 6.1, "r²SCAN": 4.6, "HSE06": 47.8}, "run_times": ["single points of the ground state in VASP, in PBEsol, then r²SCAN, then HSE06 (198 atoms): 3,165 s on 32 vCPUs (AMD EPYC).", "single points with a core hole in VASP, in PBEsol, then r²SCAN, then HSE06 (198 atoms): 3,513 s on 32 vCPUs (AMD EPYC)."]}